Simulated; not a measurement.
{"formula": "Ba4SnTe5", "space_group": "I4", "property": "effective masses", "method": {"name": "r²SCAN+rVV10 without spin–orbit coupling or phonons, as the bare bands' conductivity masses, averaged over each edge's carriers at 300 K", "program": "The DFT code and BoltzTraP2 26.3.1", "known_error": "In our tests against HSE06 with spin–orbit coupling, r²SCAN's mean masses were 8% off for the electrons of 12 semiconductors and 13% off for the holes of nine, which were mostly too light."}, "notes": ["A carrier's mass is the harmonic mean over directions.", "The distance to the next band is the least at one k-point, among the states within 0.1 eV of the edge.", "Spin–orbit coupling on its heavy atoms can change the masses markedly.", "Coordinates of k are in the reciprocal axes of the conventional cell.", "The remaining notes are on the crystal's structure and ground state.", "The gap in r²SCAN+rVV10 is typically 20 to 30% too narrow, by our tests.", "With spin–orbit coupling a gap in r²SCAN+rVV10 is usually too narrow, so it needn't be nearer the real one than the gap without."], "caution": "Some of these results are doubtful; see the notes after them.", "values": {"electron_mass_mₑ": 0.43, "electron_masses_by_direction_mₑ": {"in the ab plane": 0.41, "along c": 0.5}, "electron_density_of_states_mass_mₑ": 0.86, "effective_density_of_conduction_states_at_300_K_per_cm3": 2e+19, "conduction_bottom_at": "zone-boundary point k = (1, 0, 0)", "distance_to_the_next_conduction_band_eV": 0.33, "hole_mass_mₑ": 1.8, "hole_masses_by_direction_mₑ": {"in the ab plane": 2.9, "along c": 0.98}, "hole_density_of_states_mass_mₑ": 5.3, "effective_density_of_valence_states_at_300_K_per_cm3": 3e+20, "valence_top_at": "near k = (0.3, 0.14, 0)", "distance_to_the_next_valence_band_eV": 0.13}, "structure": {"cell": {"a": 10.909, "c": 6.965}, "sites": [["Ba", "8c", 0.098, 0.2999, 0], ["Sn", "2a", 0, 0, 0.471], ["Te", "2a", 0, 0, 0.0463], ["Te", "8c", 0.0964, 0.2888, 0.4989]], "relaxed_in": "r²SCAN+rVV10", "starting_structure": "a calculated one from the Alexandria database"}, "ground_state": {"method": "r²SCAN+rVV10", "program": "dft", "energy_above_hull_meV_per_atom": 34, "magnetic_order": "none"}, "notes_on_the_results": {"notes": ["HSE06 puts the valence top at zone-boundary point k = (0.5, 0.5, 0.5), so the holes' masses may differ from these."]}, "run_times": {"this_property": ["r²SCAN+rVV10 single point with band energies, 2 runs (10 atoms, 32 k-points): 12 s (bands at 1 k-point) and 28 s (bands at 28 k-points) on 4 vCPUs (AMD EPYC).", "r²SCAN+rVV10 single point with band energies, 5 runs (10 atoms, 32 k-points): from 26 s (bands at 225 k-points) to 55 s (bands at 320 k-points) on 16 vCPUs (AMD EPYC), summing to 3.3 min.", "BoltzTraP2, band interpolation and Boltzmann transport (10 atoms, 6 bands, 665 irreducible k-points): 14 s on 4 vCPUs (Intel Xeon).", "Together these used 57 vCPU-minutes."]}}